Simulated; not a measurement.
{"formula": "Cs2Ca(SeO3)2", "space_group": "R-3m", "property": "band gap", "method": {"name": "HSE06, without phonons or spin–orbit coupling, but for the values that name the coupling", "program": "dft", "known_error": "In our tests on crystals other than halides to which it gave 4 to 6 eV, HSE06 missed 14 measured band gaps by 0.4 eV on average, nearly always too narrow, and 28 edges of absorption by as much, either way."}, "notes": ["HSE06's band edges were sought on its k-mesh, at points where the ground state's bands lie at or near their edges, and where its own levels pointed to a narrower gap. So a place that symmetry doesn't fix is usually taken from those bands, and is only rough.", "Coordinates of k are in the reciprocal axes of the conventional cell."], "structure": {"cell": {"a": 5.919, "c": 20.984}, "sites": [["Cs", "6c", 0, 0, 0.1994], ["Ca", "3a", 0, 0, 0], ["Se", "6c", 0, 0, 0.3707], ["O", "18h", 0.1512, 0.8488, 0.5959]], "relaxed_in": "r²SCAN", "starting_structure": "a calculated one, made by putting other elements into a structure from the Materials Project or the Crystallography Open Database and relaxing it with the learned potential PET-OMat"}, "values": {"band_gap_eV": 5.87, "gap_type": "indirect", "valence_top_at": "zone-boundary point k = (0, 0, 1.5)", "conduction_bottom_at": "near k = (0.29, 0.29, 0)", "least_direct_gap_eV": 5.97, "least_direct_gap_at": "near k = (0.28, 0.34, 0.92)", "band_gap_with_spin_orbit_eV": 5.86}, "ground_state": {"method": "r²SCAN", "program": "dft", "energy_above_hull_meV_per_atom": 0, "band_gap_eV": 4.94, "magnetic_order": "none"}, "notes_on_the_results": {"notes": ["The gap with spin–orbit coupling is HSE06's, less the 0.01 eV that the coupling takes from the gap in r²SCAN on this structure."]}, "run_times": {"this_property": ["HSE06 single point with band energies (11 atoms, 25 k-points, bands at 6 k-points): 9 s on 16 vCPUs (AMD EPYC).", "r²SCAN+SOC single point with band energies (11 atoms, 50 k-points, with a search for the band edges over many further k-points): 8 s on 16 vCPUs (AMD EPYC).", "Together these used 4.5 vCPU-minutes.", "Of these, the runs added for a study of the band edges with spin–orbit coupling (methods run: r²SCAN+SOC) used 2.1 vCPU-minutes.", "A calculation may also rest on runs that weren't added for it."]}}